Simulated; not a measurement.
{"formula": "Ba2Pt3InGa4", "space_group": "P-4m2", "property": "orbital make-up of the electronic states", "method": {"name": "r²SCAN, with Löwdin's projections of the states", "program": "our DFT code", "known_error": "In our tests on 61 crystals, our DFT code and VASP agreed within 0.05 eV on a centre and 1 point on a share nine times in ten, but another choice of orbitals often changes a share by 10 to 60% of itself, and typically moves a centre by 0.1 eV, or by 0.3 for an early metal's d and 0.7 for a metal's p."}, "notes": ["Our DFT code projects the states on free atoms' orbitals, made orthogonal by Löwdin's method, and our own script averages over energy, so counts and shares are approximate.", "A shell's centre is the mean energy of the middle 80% of its filled states, over all its element's atoms, and its marks are the means around their 10% and 90% points. Its count includes its share of the bonds, so a formally empty shell has one too.", "Energies are from the Fermi level, and states are counted down to −12 eV, or −17 for Ba 5p, In 5s, In 5p, Ga 4s and Ga 4p. A shell may have gaps between its marks, so its centre is a mean and needn't be a level. Weight in a distant band can pull a mark far out, and the centre too.", "Densities of states are of both spins, and are converged to about 5%, except beside narrow peaks and in dips. Those at the Fermi level are averaged over about 0.1 eV, so beside a steep edge they take in its tail.", "The rest of the states lies in shells that aren't named, such as most elements' outer s, or in no orbital, as between the atoms. Most metals' empty p shells aren't projected on, so their neighbours' counts and shares take in part of that weight.", "The empty d shell of Ba is projected on for the shares, and not for the counts.", "The d shell of Ba is wide enough to take in part of the neighbours' states, so its weight at the Fermi level can be too high.", "These states are calculated without spin–orbit coupling, which would split Ba 5p, In 5p and Pt 5d."], "structure": {"cell": {"a": 4.501, "c": 10.846}, "sites": [["Ba", "2g", 0, 0.5, 0.2571], ["Pt", "1a", 0, 0, 0], ["Pt", "2g", 0, 0.5, 0.6173], ["In", "1b", 0.5, 0.5, 0], ["Ga", "1c", 0.5, 0.5, 0.5], ["Ga", "1d", 0, 0, 0.5], ["Ga", "2g", 0, 0.5, 0.8592]], "relaxed_in": "r²SCAN", "starting_structure": "a calculated one from the Alexandria database"}, "values": {"filled_shells": {"Ba 5p": {"electrons_per_atom": 5.9, "centre_eV": -13.3, "lower_mark_eV": -13.5, "upper_mark_eV": -11.9}, "Pt 5d": {"electrons_per_atom": 9.1, "centre_eV": -3.19, "lower_mark_eV": -4.6, "upper_mark_eV": -1.8}, "In 5s": {"electrons_per_atom": 1.1, "centre_eV": -6.02, "lower_mark_eV": -9.0, "upper_mark_eV": -1.6}, "In 5p": {"electrons_per_atom": 2.3, "centre_eV": -3.49, "lower_mark_eV": -8.4, "upper_mark_eV": -0.6}, "Ga 4s": {"electrons_per_atom": 1.3, "centre_eV": -6.31, "lower_mark_eV": -8.7, "upper_mark_eV": -1.4}, "Ga 4p": {"electrons_per_atom": 2.2, "centre_eV": -3.11, "lower_mark_eV": -8.0, "upper_mark_eV": -0.3}}, "states_at_the_fermi_level_per_eV_per_atom": 0.58, "mean_states_per_eV_per_atom_in_ranges_from_the_fermi_level": {"−1.5 to 0 eV": 0.46, "−0.3 to 0 eV": 0.52, "0 to 0.3 eV": 0.62, "0 to 1.5 eV": 0.43}, "shares_at_the_fermi_level_percent": {"Ga 4p": 46, "Ba 5d": 21, "Pt 5d": 16, "In 5p": 5, "Ga 4s": 3, "In 5s": 1, "the rest": 8}, "states_at_the_fermi_level_per_eV_per_atom_of_its_element": {"Ba 5d": 0.62, "Pt 5d": 0.32, "In 5s": 0.043, "In 5p": 0.28, "Ga 4s": 0.05, "Ga 4p": 0.66}}, "ground_state": {"method": "r²SCAN", "program": "our DFT code", "energy_above_hull_meV_per_atom": 62, "magnetic_order": "none"}, "notes_on_the_results": {"notes": ["Within 1.5 eV of the Fermi level the density of states, per eV and atom and averaged over about 0.1 eV, is highest (0.65) at +0.10 eV. It stays above half of that from −1.73 to +0.97 eV, which reaches beyond those 1.5 eV. Within 1.5 eV of the Fermi level it is lowest (0.31) at +1.05 eV."]}, "run_times": {"this_property": ["Our DFT code, r²SCAN single point with density of states, 2 runs (10 atoms, 256 k-points, 1,350-point k-mesh for the density of states): 33 to 36 s each on 16 vCPUs (AMD EPYC).", "Of these, the runs added for the analysis of the shells (methods run: r²SCAN) used 8.8 vCPU-minutes.", "Of these, the runs added for the analysis of the Fermi level (methods run: r²SCAN) used 9.6 vCPU-minutes.", "A calculation may also rest on runs that weren't added for it."]}}